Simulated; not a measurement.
{"film": "amorphous In–Ga–Zn oxide (In:Ga:Zn = 3:1:1)", "defect": "one H in an oxygen vacancy", "method": "Plane-wave PAW DFT in VASP 6.6.1, with the potentials In_d, Ga_d_GW, Zn, O and H, at 450 eV, in a periodic amorphous cell of about 72 metal atoms, made self-consistent at the one k-point (¼, ¼, ¼). Each run begins with a rough one in PBEsol, which in a charged cell gives a BRMIX warning, as it starts from neutral atoms. Every run is a single point at a structure that r²SCAN relaxed in our DFT code, in a cell that a learned potential had quenched. A defect's structure is a minimum from a search about one site. It needn't be the lowest there, nor its charge the stable one. The cell has one defect for about 100 O, and a uniform background cancels any charge. Its O are matched to the perfect film's by the least movement, which also names any vacant site, and a distance from the defect is from the nearest of that site and its H. r²SCAN and LAK are meta-GGAs, and HSE06 is a screened hybrid. A quadrupole coupling, as NMR sees it, is C_Q = eQV_zz/h, where V_zz is the largest principal value in size of the electric field gradient at the nucleus, with the atoms at rest and no spin. η is that tensor's asymmetry, from 0 to 1, and near 1 the sign of C_Q means little. Q is 2.85783 for ²H, −25.58 for ¹⁷O, 772 for ¹¹⁵In, 107 for ⁷¹Ga and 122 for ⁶⁷Zn, in mb (Pyykkö, Mol. Phys. 116, 1328, 2018), the last good to 8%. The cores are frozen, so their polarisation is left out. The atoms described are any H, any hydroxyl's O, the nearest metal to any H on metal and, where electrons are trapped, the nearby metal or pair of metals whose spheres gain most s electrons in r²SCAN. Beside an H, those must also match the metals that hold the electrons in our DFT code. If that leaves no O or no metal, the most changed one is added, which is that within 4 Å whose 1s level the defect moves most, up or down. In, Ga and Zn count as bonded to O within 2.65, 2.35 and 2.5 Å, and to H within 2.45, 2.2 and 2.25, and H to O within 1.3.", "film's_making": "The film is modelled by 8 cubic, periodic and stoichiometric cells of 168 atoms, with no surface and no hydrogen of their own. A learned potential cooled each from a melt, at 10 K/ps from 1,900 to 700 K, at no pressure. r²SCAN relaxed the cells to zero pressure, though a cube keeps a shear stress of about 1 GPa, and aged them: it put a vacancy (neutral, and +2) or a proton at each O, or a hydride beside each metal atom, relaxed, undid that and relaxed again, and kept any form that was over 0.04 eV lower with no O–O or metal–metal bond. A wider search can still find lower ones. A sputtered or ALD film isn't made so, and its structure may differ.", "known_errors": "Against PySCF's r²SCAN with all electrons in 11 small molecules, the gradients at In, Ga and Zn were on average 10 to 12% too small with the usual potentials, and 2 to 4% with semicore ones, which free the next s and p shells. With either they were about 4% too small at O, and 3% too large at H. In four cells of amorphous InGaZnO₄, semicore potentials raised In's by 10%, Ga's by 9% and Zn's by 4%. No value here is corrected for that. In five defects' cells with the usual potentials, a cutoff of 600 eV or four k-points moved an element's in r²SCAN by under 1% on average. No larger cell was tried, and no second code has repeated a film.", "lab_check": "Against seven measured couplings of Zn, Ga and O in crystalline oxides and hydroxides, r²SCAN's median miss was 20%, which misses our bar of 15%, LAK's 20% and HSE06's 18%. r²SCAN's were 20 to 26% too small at three Ga, 43% at the one Zn, and up to 17% too large at three O. With semicore potentials, which we tried afterwards, its median miss was 18%. We found none at In or H, or in a film.", "series": "Quadrupole couplings: single H atoms in oxygen vacancies in amorphous In–Ga–Zn oxide (In:Ga:Zn = 3:1:1)", "cell": {"name": "cell 2, site 159", "atoms_with_no_defect": "In42 Ga14 Zn14 O98", "side_Å": 12.91, "film's_density_g/cm³": 6.27}, "charge": "+1", "hydrogen_is": "H on metal", "metals_about_the_vacant_site_in_the_perfect_film": "In2Zn2", "atoms_within_4_Å_of_the_defect_or_described_below,_by_their_numbers_in_this_cell,_xyz_in_Å": "the vacant site: -0.05 -0.20 -0.24; H 167: 0.00 0.00 0.00; Zn 65: 1.86 0.51 -0.10; In 30: -0.40 -0.68 1.77; In 21: -1.44 1.02 -1.78; O 96: -1.93 -1.06 -1.80; Zn 62: -0.51 -2.40 -1.59; O 141: 2.40 -1.31 0.24; O 148: -2.60 1.09 0.04; O 153: 1.42 0.05 2.49; O 131: 1.72 2.49 0.19; Zn 60: -3.08 -0.98 -0.03; O 166: -2.21 -1.60 1.58; O 79: -1.35 0.88 2.85; O 118: -0.07 0.57 -3.44; O 87: 2.61 0.86 -1.92; In 5: -1.89 2.40 1.49; O 81: -0.34 2.80 -1.91; O 85: 0.98 -2.39 -2.68; O 90: 0.57 -2.70 2.29; O 162: -1.06 -3.72 -0.37; In 0: 2.01 -0.58 -3.33; In 38: 2.51 -1.80 2.29; O 125: -0.03 3.24 2.06", "nuclei": [{"nucleus": "²H of atom 167", "is": "an H on metal", "neighbours_(and_how_many_O_each_metal_has)": "Zn at 1.93 Å (3 O), In at 1.94 Å (4 O); nearest O at 2.74 and 2.81 Å", "C_Q_MHz": {"r²SCAN": 0.029, "LAK": 0.03, "HSE06": 0.03}, "η": {"r²SCAN": 0.92, "LAK": 0.94, "HSE06": 0.93}}, {"nucleus": "¹⁷O of atom 96", "is": "the most changed O within 4 Å", "neighbours_(and_how_many_O_each_metal_has)": "Ga at 1.90 Å (4 O), Zn at 1.96 Å (3 O), Zn at 2.11 Å (5 O), In at 2.14 Å (5 O)", "from_the_defect_Å": 2.59, "in_the_perfect_film": "Ga at 1.84 Å (4 O), Zn at 2.04 Å (4 O), Zn at 2.07 Å (5 O), In at 2.15 Å (6 O)", "moved_from_there_Å": 0.09, "in_the_perfect_film_in_r²SCAN": {"C_Q_MHz": -2.55, "η": 0.93}, "C_Q_MHz": {"r²SCAN": 2.71, "LAK": 2.58, "HSE06": 2.79}, "η": {"r²SCAN": 0.23, "LAK": 0.23, "HSE06": 0.26}}, {"nucleus": "⁶⁷Zn of atom 65", "is": "the nearest metal to an H on metal", "neighbours": "O at 1.94, 2.00 and 2.00 Å; H at 1.93 Å; nearest metal In at 3.09 Å", "from_the_defect_Å": 1.93, "in_the_perfect_film": "O at 1.99, 2.00, 2.00 and 2.06 Å; nearest metal In at 3.12 Å", "moved_from_there_Å": 0.09, "in_the_perfect_film_in_r²SCAN": {"C_Q_MHz": 21.3, "η": 0.48}, "C_Q_MHz": {"r²SCAN": 31.2, "LAK": 31.8, "HSE06": 31.7}, "η": {"r²SCAN": 0.79, "LAK": 0.79, "HSE06": 0.84}}], "other_atoms_within_4_Å": {"columns": "the atom (and its neighbours), its distance from the defect in Å, C_Q in MHz in the perfect film in r²SCAN, the same here in r²SCAN, LAK and HSE06, and η here in r²SCAN", "rows": ["In 30 (4 O and 1 H, was 5 O) 1.94 -254 -277 -275 -292 0.49", "In 21 (5 O, was 6 O) 2.41 -199 297 295 312 0.47", "Zn 62 (3 O, was 4 O) 2.63 21.9 52.3 53.4 52.8 0.42", "O 141 (In2Zn) 2.73 2.60 -3.11 -2.96 -3.18 0.76", "O 148 (In3Zn) 2.81 2.45 2.31 2.16 2.46 0.48", "O 153 (In2Ga) 2.87 2.08 1.94 1.82 1.97 0.48", "O 131 (In3Zn) 3.03 3.09 3.19 2.99 3.36 0.58", "Zn 60 (5 O) 3.14 -24.8 -28.3 -28.6 -29.4 0.28", "O 166 (InGaZn) 3.15 4.04 4.43 4.14 4.60 0.56", "O 79 (In3) 3.27 6.09 6.19 5.78 6.46 0.26", "O 118 (In3Ga) 3.29 1.10 -1.28 -1.14 -1.42 0.90", "O 87 (In3Zn) 3.32 -2.09 -2.21 -2.04 -2.38 0.94", "In 5 (5 O) 3.40 157 146 143 154 0.28", "O 81 (In3Ga) 3.40 -1.43 -1.66 -1.57 -1.75 0.08", "O 85 (In3Zn) 3.45 1.80 1.77 1.61 1.84 0.70", "O 90 (In4) 3.58 1.65 1.85 1.69 2.00 0.38", "O 162 (In3Zn) 3.67 1.69 -1.94 -1.81 -1.99 0.70", "In 0 (6 O) 3.74 -265 -281 -279 -297 0.52", "In 38 (5 O) 3.84 265 259 255 275 0.68", "O 125 (In3Ga) 3.84 3.24 3.20 2.98 3.37 0.06"]}, "run_times": ["r²SCAN ground state, with core levels and field gradients, in VASP, 2 runs (168 atoms): 664 to 742 s each on 16 vCPUs (AMD EPYC).", "LAK ground state, with core levels and field gradients, in VASP (168 atoms): 893 s on 16 vCPUs (Intel Xeon).", "HSE06 ground state, with core levels and field gradients, in VASP (168 atoms): 2,893 s on 16 vCPUs (AMD EPYC)."]}